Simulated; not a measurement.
{"formula": "Y3MgIr2PtZn2", "space_group": "Amm2", "property": "Bader charges", "method": {"name": "r²SCAN, with Bader's analysis of the density", "program": "our DFT code", "known_error": "In our tests on over 100 crystals, our DFT code's and VASP's mean charges of an element differed by 0.01 e in the median, and by about 0.3 e at most, in perchlorates, where our DFT code's match a calculation with all the electrons."}, "notes": ["A Bader charge is not an oxidation state: in a salt it's usually smaller, and in an alloy it also counts how the atoms share the space.", "Our own script averages the atoms' charges, and gives any maximum of the density on a bond between two like atoms of a non-metal or metalloid to those atoms.", "Electrons between the atoms, as in an electride, count as an atom's unless the density has a maximum there.", "The values leave out spin–orbit coupling."], "structure": {"cell": {"a": 3.921, "b": 12.486, "c": 7.193}, "sites": [["Y", "2a", 0, 0, 0], ["Y", "4d", 0, 0.2106, 0.3958], ["Mg", "2b", 0.5, 0, 0.358], ["Ir", "4e", 0.5, 0.1659, 0.1013], ["Pt", "2a", 0, 0, 0.6064], ["Zn", "4e", 0.5, 0.1278, 0.7213]], "relaxed_in": "r²SCAN", "starting_structure": "a calculated one from the Open Quantum Materials Database"}, "values": {"mean_charges_e": {"Y": 1.69, "Mg": 1.49, "Ir": -2.26, "Pt": -2.06, "Zn": 0.01}, "mean_basin_volumes_Å3": {"Y": 15.0, "Mg": 6.5, "Ir": 31.2, "Pt": 29.9, "Zn": 16.1}}, "ground_state": {"method": "r²SCAN", "program": "our DFT code", "energy_above_hull_meV_per_atom": 8, "magnetic_order": "none"}, "run_times": {"this_property": ["Our DFT code, r²SCAN single point with Bader charges (9 atoms, 540 k-points): 56 s on 4 vCPUs (AMD EPYC)."]}}